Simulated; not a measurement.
{"film": "densified amorphous SiO₂", "gas": "Xe", "method": "Plane-wave PAW DFT in VASP 6.6.1, at Γ, in fixed periodic cells with one neutral molecule or atom of the gas. The learned potential PET-MAD-S 1.6, with D3, proposed the sites and paths, and chose the optimiser's steps. Any structure here was then relaxed on r²SCAN+rVV10's own forces, with a cutoff of 400 eV and VASP's standard PAW datasets for most non-metals. Those settings also gave the vibrations, and leave multiple bonds such as N₂'s about 1% too long. Energies are single points at those structures, with more accurate datasets and a cutoff of 600 eV, in r²SCAN+rVV10, rev-vdW-DF2, PBE0-D3(BJ) and r²SCAN. The last lacks long-range dispersion, and any of them may prefer another site or path than the first's. Spin is assumed to be absent. Energies have no zero-point or thermal term, unless they say so.", "cells": "The film is modelled by 5 periodic cells, with no surface, which were chosen from 12 for a low energy and a wide gap. Each was built from chosen groups, with no dangling bond, by Wooten, Winer and Weaire's bond switching on our own rough springs, at a chosen 2.7 g/cm³, so its chemistry is assumed, and a deposited film has more defects. The learned potential PET-MAD-S 1.6 then relaxed each, with or without a brief anneal, and kept whichever of 40 or more local disturbances lowered it, and r²SCAN+rVV10 relaxed it to zero stress. This case tried 5 of them, with their atoms relaxed again in VASP.", "check_against_measurements": "This case has no verdict of its own. r²SCAN+rVV10's medians, with zero-point energy, were compared with measurements by marks that were set beforehand. Plain, melt-quenched amorphous SiO₂ passes, against silica glass. For He, Ne, H₂, O₂, Ar and N₂ the barriers to diffusion are off by 0.11 eV (14%) on average, and the permeabilities, at 200 to 1,000 °C, by a factor of 5. With Kr too, the permeabilities' activation energies are off by 0.16 eV (19%). Ar's barriers are too high, and O₂'s and N₂'s too low. SiO₂ of ordinary density that was built by bond switching is too open: its permeabilities are about 30 times too high, and their activation energies just miss their mark of 25%. A looser set of four barriers to diffusion, whose real films may differ from these cells, is off by 44%, and misses its mark of 35%. He's in amorphous ZrSiO₄ is within 1%, and water's is too low by under 10% in SiO₂ and by about a quarter in porous SiCOH, but H₂'s in hydrogenated carbon is six times too high. Against membranes that probably have pores or defects, with no mark, the activation energies of He and H₂ in SiC:H are six to eight times too high, and in the most methylated SiCOH, He's is about 20% too high and CO₂'s a third of the measured one. So a deposited film may pass a gas far more easily than these cells do.", "known_errors": "These are of the barrier to permeation in r²SCAN+rVV10, with percentages of the values' mean size. A case's cells scatter by 0.42 eV (37%) on average, as a standard deviation, so a median of five is itself rough. In cells of 22 films, nearly all of light elements, eight k-points or single points in a second code (our DFT code) each moved it by under 0.01 eV (under 1%) on average. Relaxing at the final settings moved it by 0.02 eV (1%), mostly through one cell that fell by a fifth. In the learned potential, eight copies of the cell with one molecule lowered it by 0.04 eV (3%) on average, and by up to 0.12 eV, in the 20 that converged. A harder search from another seed gave the same value, to 0.03 eV, in 24 of 28 cells, a lower one in two, a higher one in one, and no path in one. ", "film_alone": {"atoms_in_a_cell": {"Si": 40, "O": 80}, "density_g_per_cm3": 2.55, "median_gap_at_Γ_eV": {"r²SCAN+rVV10": 6.13, "rev-vdW-DF2": 5.42, "PBE0-D3(BJ)": 8.2, "r²SCAN": 6.24}}, "definitions": "A cell's path is the lowest that was found on which the gas can go on without end, in any one direction, through the periodic film. A window is a narrow place between two voids, and a top is a maximum of the energy along a path. The barrier to permeation is the highest top's energy minus the free gas's, and is negative where the whole path lies below that. The barrier to diffusion is that top's energy minus the cell's lowest site's, for a gas that has come to equilibrium among the sites. The gas has to stay whole, with no new covalent bond, though it may bind to a metal's ion, and H₂O, NH₃, HF and H₂ to any cation. Nothing here includes pinholes, cracks, grain boundaries, pores wider than a cell or transport after a reaction, any of which can carry far more in a real film. The potential searched the windows, dropping any hop in which the gas reacts, and it alone shows that a path joins up. DFT converged those of its tops that could be the highest, and their rivals, and then relaxed to both sides of the highest. A ring is a loop of the film's bonds at that top. The gas is followed in straight lines from the top to the minima on both sides, and may cross the smallest ring well before or after the top, which counts only if that ring is still whole. A larger ring is also named if one was found around the gas at the top. A top's lowest vibration is taken for the one along the path, and is left out. The gas's vibrations are harmonic, with the film held. One whose force constant is negative or under 0.05 eV/Å² is listed as soft, and is raised to that wherever it's used. The film's strain energy is that of its atoms as they stand, with the gas taken away, minus the relaxed film's. Two of the film's atoms count as bonded up to 0.33 Å beyond their covalent radii's sum, but not a metal to a metal, Si or Ge, nor two cations that only share an edge. A bond is listed as broken or made only if their distance also changes by more than 0.5 Å.", "cells_with_a_value": 5, "median_barrier_to_permeation_eV": {"r²SCAN+rVV10": 4.49, "rev-vdW-DF2": 4.39, "PBE0-D3(BJ)": 4.43, "r²SCAN": 4.95}, "methods_with_dispersion_agree_on_that": {"on_the_sign": true, "spread_eV": 0.1, "as_a_percent_of_r²SCAN+rVV10's": 2}, "median_barrier_to_diffusion_eV": {"r²SCAN+rVV10": 3.88, "rev-vdW-DF2": 3.58, "PBE0-D3(BJ)": 3.84, "r²SCAN": 3.91}, "r²SCAN+rVV10's_medians_with_the_gas's_zero-point_energy_eV": {"permeation": 4.5, "diffusion": 3.88}, "rough_permeability": {"about": "By transition-state theory at each cell's highest top alone: (kT/h) × (q_top/q_gas) × exp(−E/kT) × L²/(3V) ÷ RT. E is the barrier to permeation with no zero-point energy, L the path's repeat and V the cell's volume. q_top is the partition function of the gas's vibrations there, less the lowest, and q_gas the free ideal gas's in a unit volume, both from the bottoms of their wells. Every method takes r²SCAN+rVV10's vibrations. For a dilute gas, the flux through a film is this times the difference in pressure, divided by the thickness. It leaves out other paths and tops, tunnelling, the film's own motion and any change in the film on heating. It's therefore uncertain by a power of ten at best, and by many where the barrier is high, the film is cold or the cells differ.", "median_log10_of_mol_per_m_s_Pa": {"25 °C": {"r²SCAN+rVV10": -90.8, "rev-vdW-DF2": -89.3, "PBE0-D3(BJ)": -89.8, "r²SCAN": -98.6}, "200 °C": {"r²SCAN+rVV10": -62.6, "rev-vdW-DF2": -61.7, "PBE0-D3(BJ)": -62.0, "r²SCAN": -67.6}, "400 °C": {"r²SCAN+rVV10": -48.4, "rev-vdW-DF2": -47.8, "PBE0-D3(BJ)": -47.9, "r²SCAN": -51.8}, "900 °C": {"r²SCAN+rVV10": -33.9, "rev-vdW-DF2": -33.7, "PBE0-D3(BJ)": -33.7, "r²SCAN": -35.9}}, "r²SCAN+rVV10's_in_each_cell": {"25 °C": [-107.8, -68.2, -90.8, -84.2, -92.4], "200 °C": [-73.3, -48.4, -62.6, -58.5, -63.7], "400 °C": [-55.8, -38.4, -48.4, -45.5, -49.1], "900 °C": [-38.1, -28.2, -33.9, -32.3, -34.4]}}, "by_cell": {"cell 1": {"search": "The potential tried 73 windows and relaxed 22 hops among 17 sites, in 16,419 force calls. The path repeats after 16.4 Å. DFT was run at 4 of its 6 tops, and at 3 of rival paths.", "highest_top": {"energy_above_the_free_gas_eV": {"r²SCAN+rVV10": 5.51, "rev-vdW-DF2": 5.56, "PBE0-D3(BJ)": 5.29, "r²SCAN": 5.97}, "r²SCAN+rVV10": {"it_is": "a converged saddle", "zero-point_energy_above_the_free_gas's_eV": 0.02, "gas's_wavenumbers_per_cm": [110, 190], "nearest_contacts_Å": "Xe···O 2.68, Xe···O 2.71, Xe···O 2.78, Xe···O 2.89, Xe···Si 2.93, Xe···Si 2.98", "gas's_Bader_charge": 0.08, "from_its_centre_to_the_untouched_film's_nearest_atom_Å": 1.83, "film's_largest_move_Å": "O 0.98", "film's_strain_energy_eV": 3.31, "film's_bonds_changed": "none", "film's_atoms_within_4_Å_of_that_centre": "O -0.91 -1.69 1.86; O 0.18 1.74 -2.06; O -2.73 -0.49 0.24; O 2.50 0.33 -1.42; Si -2.23 -0.77 1.75; Si 1.38 0.72 -2.54; O 1.34 1.60 2.14; Si 3.00 -0.72 -0.28; O 2.89 -0.28 1.29; O 0.68 -0.61 -3.09; O 2.38 -2.23 -0.45; O -2.13 0.67 2.46; O 1.13 3.18 0.00; Si 2.16 0.30 2.63; Si 0.33 3.23 -1.41; O 1.20 -0.84 3.22; Si -3.06 -1.69 -0.80; O -2.06 -2.96 -0.58; Si -0.05 -1.82 3.20; Si 1.96 2.86 1.34; O -0.21 -2.97 -2.38; O -2.89 -1.14 -2.30; O 0.47 -3.94 -0.07"}}, "barrier_to_diffusion_eV": {"r²SCAN+rVV10": 4.36, "rev-vdW-DF2": 4.3, "PBE0-D3(BJ)": 4.19, "r²SCAN": 4.36}, "the_step_across_that_top_in_r²SCAN+rVV10": {"gas's_move_Å": 5.0, "film's_largest_move_Å": 1.1, "smallest_ring_found_that_the_gas_passes_through": "Si₈O₈", "larger_ring_found_around_the_gas_at_the_top": "Si₉O₉", "top_above_the_minima_on_its_two_sides,_at_the_relaxations'_settings_eV": [3.94, 0.72]}}, "cell 2": {"search": "The potential tried 71 windows and relaxed 11 hops among 15 sites, in 8,210 force calls. The path repeats after 11.6 Å. DFT was run at 3 of its 6 tops, and at 0 of rival paths.", "highest_top": {"energy_above_the_free_gas_eV": {"r²SCAN+rVV10": 3.15, "rev-vdW-DF2": 3.18, "PBE0-D3(BJ)": 3.07, "r²SCAN": 3.59}, "r²SCAN+rVV10": {"it_is": "a converged saddle", "zero-point_energy_above_the_free_gas's_eV": 0.02, "gas's_wavenumbers_per_cm": [120, 170], "nearest_contacts_Å": "Xe···O 2.69, Xe···O 2.85, Xe···O 2.92, Xe···O 3.02, Xe···Si 3.04, Xe···O 3.10", "gas's_Bader_charge": 0.07, "from_its_centre_to_the_untouched_film's_nearest_atom_Å": 1.76, "film's_largest_move_Å": "O 0.95", "film's_strain_energy_eV": 1.69, "film's_bonds_changed": "none", "film's_atoms_within_4_Å_of_that_centre": "O -1.79 -1.17 -1.63; O 1.74 -0.59 2.19; O 1.67 2.04 1.25; O 0.40 2.83 -0.97; Si 2.54 0.69 1.52; O -0.92 -1.66 2.45; O -0.82 1.17 -2.75; Si 0.42 -0.93 3.07; Si -2.07 0.15 -2.51; O -0.71 -3.22 -0.12; Si -1.20 -2.66 -1.58; Si 0.74 3.20 0.58; O 1.74 -1.08 -2.64; Si -0.58 2.71 -2.25; O 3.56 0.29 0.30; O -0.10 0.51 3.61; O -3.22 0.96 -1.72; O -0.54 3.54 1.56; O -0.03 -2.94 -2.62"}}, "barrier_to_diffusion_eV": {"r²SCAN+rVV10": 3.17, "rev-vdW-DF2": 3.05, "PBE0-D3(BJ)": 3.11, "r²SCAN": 3.19}, "the_step_across_that_top_in_r²SCAN+rVV10": {"gas's_move_Å": 3.2, "film's_largest_move_Å": 0.7, "smallest_ring_found_that_the_gas_passes_through": "Si₈O₈", "top_above_the_minima_on_its_two_sides,_at_the_relaxations'_settings_eV": [0.39, 1.81]}}, "cell 3": {"search": "The potential tried 74 windows and relaxed 26 hops among 13 sites, in 19,901 force calls. The path repeats after 11.7 Å. DFT was run at 1 of its 4 tops, and at 5 of rival paths.", "highest_top": {"energy_above_the_free_gas_eV": {"r²SCAN+rVV10": 4.49, "rev-vdW-DF2": 4.46, "PBE0-D3(BJ)": 4.43, "r²SCAN": 4.95}, "r²SCAN+rVV10": {"it_is": "a converged saddle", "zero-point_energy_above_the_free_gas's_eV": 0.02, "gas's_wavenumbers_per_cm": [100, 190], "nearest_contacts_Å": "Xe···O 2.68, Xe···O 2.71, Xe···O 2.83, Xe···O 2.90, Xe···Si 2.97, Xe···Si 3.08", "gas's_Bader_charge": 0.07, "from_its_centre_to_the_untouched_film's_nearest_atom_Å": 1.64, "film's_largest_move_Å": "O 1.15", "film's_strain_energy_eV": 2.64, "film's_bonds_changed": "none", "film's_atoms_within_4_Å_of_that_centre": "O 2.44 -1.07 -0.28; O -2.24 -0.07 1.52; O 1.27 0.31 -2.51; O -1.57 2.44 0.06; Si -2.12 1.59 1.35; Si 2.57 -0.25 -1.69; Si -2.23 -1.70 1.48; O 1.89 -0.99 2.49; O -0.86 2.03 -2.50; O -0.92 -2.70 1.78; Si 2.93 -1.22 1.26; O -0.69 -3.02 -1.64; O -2.69 -2.31 0.03; O -1.23 2.08 2.60; Si -2.00 2.65 -1.49; Si 0.34 1.33 -3.38; O 3.53 1.00 -1.35"}}, "barrier_to_diffusion_eV": {"r²SCAN+rVV10": 3.71, "rev-vdW-DF2": 3.58, "PBE0-D3(BJ)": 3.66, "r²SCAN": 3.72}, "the_step_across_that_top_in_r²SCAN+rVV10": {"gas's_move_Å": 6.3, "film's_largest_move_Å": 0.8, "smallest_ring_found_that_the_gas_passes_through": "Si₈O₈", "larger_ring_found_around_the_gas_at_the_top": "Si₉O₉", "top_above_the_minima_on_its_two_sides,_at_the_relaxations'_settings_eV": [1.91, 3.63]}}, "cell 4": {"search": "The potential tried 72 windows and relaxed 19 hops among 17 sites, in 13,903 force calls. The path repeats after 11.7 Å. DFT was run at 1 of its 6 tops, and at 0 of rival paths.", "highest_top": {"energy_above_the_free_gas_eV": {"r²SCAN+rVV10": 4.09, "rev-vdW-DF2": 4.19, "PBE0-D3(BJ)": 3.96, "r²SCAN": 4.53}, "r²SCAN+rVV10": {"it_is": "a converged saddle", "zero-point_energy_above_the_free_gas's_eV": 0.02, "gas's_wavenumbers_per_cm": [130, 190], "nearest_contacts_Å": "Xe···O 2.70, Xe···O 2.80, Xe···Si 2.83, Xe···O 2.86, Xe···Si 2.90, Xe···O 2.92", "gas's_Bader_charge": 0.08, "from_its_centre_to_the_untouched_film's_nearest_atom_Å": 1.69, "film's_largest_move_Å": "O 1.05", "film's_strain_energy_eV": 2.01, "part_of_that_which_stays_once_the_film_is_relaxed_without_the_gas_eV": 0.08, "film's_bonds_changed": "none", "film's_atoms_within_4_Å_of_that_centre": "O 0.58 -2.52 -0.77; O 0.71 1.92 1.90; Si -0.28 2.70 0.80; O 1.12 -1.67 2.04; Si 0.56 -2.71 0.86; O -1.82 2.24 0.44; O -1.77 1.21 -2.00; O 0.51 2.88 -0.61; O -0.91 -1.20 -2.63; Si 0.41 -2.07 -2.33; Si -2.73 1.63 -0.77; O -0.97 -3.08 1.28; O 2.16 1.47 -2.35; Si -1.71 0.09 -3.15; O -3.60 0.38 -0.21; O 1.76 -1.41 -2.91; O 3.28 0.86 1.57; Si 1.68 2.89 -1.72; Si 2.29 1.96 2.30"}}, "barrier_to_diffusion_eV": {"r²SCAN+rVV10": 3.94, "rev-vdW-DF2": 3.78, "PBE0-D3(BJ)": 3.88, "r²SCAN": 3.98}, "the_step_across_that_top_in_r²SCAN+rVV10": {"gas's_move_Å": 6.5, "film's_largest_move_Å": 1.0, "smallest_ring_found_that_the_gas_passes_through": "Si₈O₈", "top_above_the_minima_on_its_two_sides,_at_the_relaxations'_settings_eV": [1.52, 3.96]}}, "cell 5": {"search": "The potential tried 72 windows and relaxed 21 hops among 16 sites, in 16,029 force calls. The path repeats after 11.8 Å. DFT was run at 3 of its 5 tops, and at 1 of rival paths.", "highest_top": {"energy_above_the_free_gas_eV": {"r²SCAN+rVV10": 4.57, "rev-vdW-DF2": 4.39, "PBE0-D3(BJ)": 4.51, "r²SCAN": 5.05}, "r²SCAN+rVV10": {"it_is": "a converged saddle", "zero-point_energy_above_the_free_gas's_eV": 0.02, "gas's_wavenumbers_per_cm": [150, 190], "nearest_contacts_Å": "Xe···O 2.73, Xe···O 2.74, Xe···O 2.76, Xe···O 2.90, Xe···O 2.94, Xe···Si 3.04", "gas's_Bader_charge": 0.06, "from_its_centre_to_the_untouched_film's_nearest_atom_Å": 1.89, "film's_largest_move_Å": "O 0.88", "film's_strain_energy_eV": 2.17, "film's_bonds_changed": "none", "film's_atoms_within_4_Å_of_that_centre": "O -1.10 -2.40 0.70; O -0.22 2.51 -1.08; O 1.80 1.97 0.69; O 1.45 -1.76 1.80; O -2.10 -1.13 -1.72; Si -0.07 -2.31 1.97; O 3.00 -0.59 0.01; O -2.64 1.57 -0.04; Si -1.80 2.22 -1.26; Si -1.95 -2.40 -0.72; O 0.15 -0.50 -3.16; Si 1.07 3.04 -0.31; Si 3.08 0.94 0.59; Si -1.46 -0.24 -2.94; Si 2.60 -2.01 0.71; O -1.85 1.27 -2.55; O -0.54 -1.26 3.14; O 1.95 -3.02 -0.36; O 1.31 0.79 3.48"}}, "barrier_to_diffusion_eV": {"r²SCAN+rVV10": 3.88, "rev-vdW-DF2": 3.51, "PBE0-D3(BJ)": 3.84, "r²SCAN": 3.91}, "the_step_across_that_top_in_r²SCAN+rVV10": {"gas's_move_Å": 4.4, "film's_largest_move_Å": 0.9, "smallest_ring_found_that_the_gas_passes_through": "Si₇O₇", "top_above_the_minima_on_its_two_sides,_at_the_relaxations'_settings_eV": [1.97, 2.24]}}}, "run_times": ["r²SCAN+rVV10 relaxation and vibrations of the free gas, in VASP (1 atoms): 48 s on 16 vCPUs (AMD EPYC).", "single points in r²SCAN+rVV10, then rev-vdW-DF2, then r²SCAN, then PBE0-D3(BJ), in VASP, 16 runs (1 to 121 atoms): 169 to 2,185 s each on 16 vCPUs (AMD EPYC, Intel Xeon).", "r²SCAN+rVV10 relaxation of the film alone, in VASP, 13 runs (120 atoms): 204 to 738 s each on 16 vCPUs (AMD EPYC, Intel Xeon).", "the search for sites and paths with the learned potential PET-MAD-S 1.6, 5 runs (121 atoms): 1,808 to 3,495 s each on 16 vCPUs (AMD EPYC).", "r²SCAN+rVV10 relaxation of the gas at a site, in VASP, 10 runs (121 atoms): 173 to 370 s each on 16 vCPUs (AMD EPYC, Intel Xeon).", "r²SCAN+rVV10 search for the saddle at a top, in VASP, 21 runs (121 atoms): 323 to 962 s each on 16 vCPUs (AMD EPYC, Intel Xeon).", "r²SCAN+rVV10 relaxations from both sides of the highest top, in VASP, 5 runs (121 atoms): 1,358 to 1,938 s each on 16 vCPUs (AMD EPYC, Intel Xeon).", "single points in r²SCAN+rVV10, in VASP, 10 runs (120 atoms): 233 to 443 s each on 16 vCPUs (AMD EPYC, Intel Xeon).", "r²SCAN+rVV10 vibrations of the gas in the held film, in VASP, 10 runs (121 atoms): 340 to 698 s each on 16 vCPUs (AMD EPYC, Intel Xeon)."]}